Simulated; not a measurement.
{"formula": "NiCr2S4", "space_group": "Fd-3m", "property": "band gap", "method": {"name": "HSE06, without phonons or spin–orbit coupling", "program": "dft", "known_error": "In our tests on 44 magnetic insulators of 3d metals, HSE06 missed the measured gap, mostly an edge of absorption, by 0.7 eV on average, and was usually too wide."}, "notes": ["HSE06 can open a false gap in a magnetic chalcogenide, pnictide or intermetallic compound of V, Cr, Fe, Co or Ni that is really a metal, or make a real gap far too wide: in one of our tests three times the measured one.", "The remaining notes are on the crystal's structure and ground state.", "Without a U, r²SCAN can turn an insulating sulfide or selenide with moments into a metal, as r²SCAN did GaV₄S₈ in our tests, though most such metals had no gap in HSE06 either.", "r²SCAN can give a metal moments that are too large, or that the real one lacks, and can choose the wrong order."], "caution": "Some of these results are doubtful; see the notes after them.", "values": {"band_gap_eV": 0.62, "gap_type": "direct", "valence_top_at": "Γ", "conduction_bottom_at": "Γ", "least_direct_gap_eV": 0.62}, "structure": {"origin_choice": 2, "cell": {"a": 9.797}, "sites": [["Ni", "8a", 0.125, 0.125, 0.125], ["Cr", "16d", 0.5, 0.5, 0.5], ["S", "32e", 0.2562, 0.2562, 0.2562]], "relaxed_in": "r²SCAN", "starting_structure": "a calculated one from the Alexandria database"}, "ground_state": {"method": "r²SCAN", "program": "dft", "energy_above_hull_meV_per_atom": 11, "band_gap_eV": 0.0, "magnetic_order": "ferrimagnetic"}, "notes_on_the_results": {"notes": ["Both edges belong to the majority spin.", "HSE06's state is the lower of two that were found with the d or f orbitals filled differently, by 89 meV per atom.", "The structure was relaxed as a metal's, since r²SCAN leaves it no gap.", "The remaining notes are on the crystal's structure and ground state.", "The crystal lies 11 meV per atom above another structure of this formula, one from our own calculations in space group I4_1md."]}, "run_times": {"this_property": ["HSE06 single point with band energies (14 atoms, 4×4×4 k-mesh, bands at 3 k-points, spin-polarised): 2.8 min on 16 vCPUs (Intel Xeon).", "PBEsol+U single point, 5 runs (14 atoms, 16 k-points, spin-polarised): 9 s to 2.1 min each on 4 vCPUs (Intel Xeon), summing to 3.4 min.", "PBEsol+U search for the lowest filling of the orbitals (14 atoms, 16 k-points, spin-polarised, light settings): 1.9 min on 4 vCPUs (Intel Xeon).", "PBEsol+U single point, 3 runs (14 atoms, 16 k-points, spin-polarised): 7 to 48 s each on 4 vCPUs (Intel Xeon), summing to 1.7 min.", "HSE06 single point with band energies, 2 runs (14 atoms, 4×4×4 k-mesh, spin-polarised): 63 s (bands at 7 k-points) and 70 s (bands at 3 k-points) on 16 vCPUs (AMD EPYC).", "Together these used 1.8 vCPU-hours."]}}